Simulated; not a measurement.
{"step": "CH3C(CH)OH* → CH3C(C)OH* + H*", "face": "Ir(111)", "about": "Part of a network of reactions for the thermal atomic layer deposition of Ir on itself. The slab was cut from the crystal at rev-vdW-DF2's lattice (a = 3.859 Å), and is 11.1 Å thick, with its lowest 67% of atoms held. In rev-vdW-DF2's tests of this slab with Cl, CO and an adatom, a finer k-mesh than the energies' moved an energy of adsorption by up to 0.02 eV (1.0%), a wider cell (where the site was the same) by 0.05 eV (2.3%), and more held layers by 0.06 eV (2.9%), where the percentages are of those energies' mean size.", "method": "Plane-wave PAW DFT in our DFT code. rev-vdW-DF2 made the structures and vibrations, from starts that learned potentials proposed, and r²SCAN+rVV10, optB88-vdW and RPBE are single points on those structures. optB88-vdW is close kin to rev-vdW-DF2, so their agreement shows little, and RPBE has no dispersion, so it binds large fragments too weakly. A star marks what is adsorbed. Each fragment is alone in its cell on a clean face, where a film that grows is crowded and rough. Energies are electronic, with no zero-point energy unless they say so. The slab is Ir96, with its lowest 64 atoms held, in a cell of 1.03 nm² by 27.5 Å, with a dipole correction. Its k-mesh is 2×2 shifted for structures and 3×3 shifted for energies, which are extrapolated from a Gaussian smearing of 0.2 eV. Each energy had a search for lower electronic states. rev-vdW-DF2's also tested for a magnet, and the other methods have spin only where it found one. Wavenumbers are with the slab held still, so by the reduced mass the stretch of a bond to one of its atoms is too low, by up to about half where that atom is much the lighter. Reactants and products are each at their lowest found, and apart, from runs that aren't among those timed here. Atoms count as bonded within 1.22 times the sum of their covalent radii plus 0.1 Å, and hollows of different stacking aren't told apart.", "search": "The learned potential PET-MAD began 18 scans and 40 guesses with the bonds half made, and refined the lowest, which it also tried at 24 other places. Another learned potential climbed from 32 copies of the lowest tops. DFT tried 3 of the lowest paths, and a lower one may exist. Moves between sites and conformers are taken to be faster than the step. One calculator jumped between all these structures, which is the likely cause of any warning on its trajectory's energy.", "known_errors": ["Against 15 barriers of small molecules on Ru, Rh, Ir and NiAl, derived from measurements (three are those of functionals that match molecular beams, one of them RPBE), the mean absolute error was 0.41 eV (46% of the mean size) in rev-vdW-DF2, 0.50 (55%) in r²SCAN+rVV10, 0.35 (39%) in optB88-vdW and 0.16 (18%) in RPBE. On average rev-vdW-DF2 put the 7 from the gas 0.56 eV (77%) too low, the 5 splittings on the surface 0.29 eV (31%) too low and the 3 recombinations 0.28 eV (22%) too high. In rev-vdW-DF2, 29 differences between them of over 0.2 eV (0.87 on average) were 58% off, and 86% had the right sign. So rev-vdW-DF2 missed our pass mark (0.2 eV and 25%, with differences under 50% off and 85% right in sign). RPBE met it. Trends between faces are barely tested. No measured case had a halogen, a precursor or a large ligand, or was on Mo or a silicide.", "A random 162 steps were searched again on PET-MAD alone, about three times as hard and from another seed. In rev-vdW-DF2 its top was over 0.1 eV lower (about 14% of a typical barrier) in 24, and that much higher in 11. Only 10 of the lower ones were converged saddles that lead to the products, and those were at most 0.5 eV lower.", "As a test of the program alone, VASP made r²SCAN+rVV10 single points on the same structures for 1099 steps of smaller fragments without spin. Its barriers differed from our DFT code's by a mean 0.004 eV (0.6% of their mean size), and by at most 0.03."], "outcome": "The top is a saddle that was converged on DFT's forces, with a negative curvature along its mode. DFT relaxations from its two sides gave the structures before and after it. Those could stop at 0.05 eV/Å, so either may be a shelf and no true minimum.", "top_above_the_reactants_eV": {"rev-vdW-DF2": 0.1, "r²SCAN+rVV10": 0.11, "optB88-vdW": 0.14, "RPBE": -0.01, "range": "0.15 eV, of values near zero (0.04 eV without RPBE)"}, "reaction_energy_eV": {"rev-vdW-DF2": -0.6, "r²SCAN+rVV10": -0.58, "optB88-vdW": -0.59, "RPBE": -0.76, "range": "0.18 eV, 28% of their mean size (0.02 eV without RPBE)", "signs": "agree"}, "rates": {"about": "By transition-state theory, at kT/h over the highest in free energy of the top and the two sides, with no tunnelling, diffusion or count of equivalent paths. Where two fragments meet, a constant is per site, and is to be multiplied by both coverages. The adsorbate's atoms vibrate harmonically on a rigid slab, with imaginary modes and those under 50 cm⁻¹ raised to that, which understates the entropy of what is loosely bound.", "°C": [200, 300, 400], "forward": "In every method its free energy only falls, so it's at the theory's ceiling of kT/h, about 1e13 per s.", "backward": {"rev-vdW-DF2_zero_point_change_to_the_top_eV": -0.03, "rev-vdW-DF2_prefactor_over_the_top_at_300_°C_per_s": "2.0e+12", "log10_rate_constant_per_s": {"rev-vdW-DF2": [4.5, 5.8, 6.8], "r²SCAN+rVV10": [4.8, 6.1, 7.0], "optB88-vdW": [4.7, 6.0, 6.9], "RPBE": [2.9, 4.5, 5.6], "range": [1.9, 1.6, 1.4], "range_without_RPBE": [0.3, 0.3, 0.2]}}}, "in_rev-vdW-DF2": {"apart": {"CH3C(CH)OH*": "C to 2 Ir; C to 1 Ir; O to 1 Ir", "CH3C(C)OH*": "C to 3 Ir", "H*": "H to 1 Ir"}, "along_the_path": {"before": {"eV_against_the_top_on_the_structures_mesh": -0.02, "parting_C1–H2_Å": 1.21, "bonded": "C to 3 Ir; H to 1 Ir; C to 1 Ir"}, "top": {"eV_against_the_top_on_the_structures_mesh": 0.0, "parting_C1–H2_Å": 1.39, "bonded": "C to 3 Ir; H to 1 Ir; C to 1 Ir"}, "after": {"eV_against_the_top_on_the_structures_mesh": -0.54, "parting_C1–H2_Å": 2.42, "bonded": "C to 3 Ir; H to 1 Ir"}}, "at_the_top": {"bonds_to_the_slab_Å": {"C1–Ir(s)": [2.0, 2.11, 2.12], "H2–Ir(s)": [1.7], "C3–Ir(s)": [2.38]}, "own_bonds_Å": {"C1–H2": 1.39, "C1–C3": 1.43, "C3–C4": 1.5, "C4–H5": 1.1, "C4–H6": 1.1, "C4–H7": 1.1, "C3–O8": 1.35, "O8–H9": 0.99}, "bader_charge_e": -0.13, "bader_charges_e": {"C1": -0.37, "H2": 0.04, "C3": 0.57, "C4": 0.04, "H5": 0.03, "H6": 0.05, "H7": 0.04, "O8": -1.06, "H9": 0.55}, "work_function_eV": {"clean": 5.75, "with_it": 5.13}, "d_band_centre_of_the_bonded_atoms_when_clean_eV": -2.13, "largest_move_of_a_slab_atom_Å": 0.14, "wavenumbers_cm-1": "473i 79 109 162 198 238 304 388 450 525 567 619 650 880 990 1003 1164 1280 1351 1381 1408 1439 1852 2936 3007 3035 3315", "structure_Å": "C1 0.00 0.00 1.40; H2 0.07 -1.34 1.77; C3 -0.83 0.60 2.40; C4 -1.79 -0.15 3.26; H5 -2.10 -1.09 2.79; H6 -2.68 0.47 3.44; H7 -1.32 -0.36 4.23; O8 -0.47 1.78 2.95; H9 0.24 2.19 2.39; Ir(s) 1.33 0.77 0.11; Ir(s) -0.06 -1.67 0.11; Ir(s) -1.50 0.79 0.12"}}, "run_times": ["a search for a fragment's poses with the learned potential PET-MAD (105 atoms): 325 s on 16 vCPUs (AMD EPYC).", "a search for a step's saddles with the learned potential PET-MAD (105 atoms): 934 s on 16 vCPUs (AMD EPYC).", "rev-vdW-DF2 search for a saddle and its ends in our DFT code, with the learned potential PET-MAD choosing the steps, 2 runs (105 atoms): 494 to 620 s each on 16 vCPUs (AMD EPYC).", "rev-vdW-DF2 relaxation of a slab in our DFT code (96 atoms): 58 s on 16 vCPUs (AMD EPYC).", "rev-vdW-DF2 single point on a slab in our DFT code, with a search for lower electronic states, 3 runs (96 to 105 atoms): 30 to 468 s each on 16 vCPUs (AMD EPYC).", "r²SCAN+rVV10 single point on a slab in our DFT code, with a search for lower electronic states, 2 runs (96 to 105 atoms): 206 to 275 s each on 16 vCPUs (AMD EPYC).", "optB88-vdW single point on a slab in our DFT code, with a search for lower electronic states, 2 runs (96 to 105 atoms): 52 to 65 s each on 16 vCPUs (AMD EPYC).", "RPBE single point on a slab in our DFT code, with a search for lower electronic states, 2 runs (96 to 105 atoms): 39 to 53 s each on 16 vCPUs (AMD EPYC).", "searches for saddles and their ends with a learned potential, and not DFT (105 atoms): 17 s on one shared H100.", "rev-vdW-DF2 force constants of an adsorbate by finite differences in our DFT code, 2 runs (105 atoms): 490 to 949 s each on 16 vCPUs (AMD EPYC)."]}